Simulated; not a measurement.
{"title": "Selective deposition: a molecule's loss from a full layer of SiMe₂(NMe₂)₂ [bis(dimethylamino)dimethylsilane] on amorphous Al₂O₃ with 7.2 OH per nm², by H₂ [hydrogen]", "notation": "A star marks what is bound to the surface. Where an atom or a bond is called the face's, it may be the layer's.", "scope": "Only a few sorts of loss were searched, and “the by-product” is whatever leaves the layer. No other isomer of what leaves was searched.", "series": [{"series": "Selective deposition: a molecule's loss from a layer of SiMe₂(NMe₂)₂ [bis(dimethylamino)dimethylsilane] on each surface, by H₂ [hydrogen]", "what_changes": "the surface"}, {"series": "Selective deposition: a molecule's loss from a layer of each inhibitor on amorphous Al₂O₃ with 7.2 OH per nm², by H₂ [hydrogen]", "what_changes": "the inhibitor"}, {"series": "Selective deposition: a molecule's loss from a layer of SiMe₂(NMe₂)₂ [bis(dimethylamino)dimethylsilane] on amorphous Al₂O₃ with 7.2 OH per nm², by each co-reactant", "what_changes": "the co-reactant"}], "method": {"slab": "The slab was cut from a glass that the learned potential PET-MAD-S 1.6 quenched from the melt, and that r²SCAN+rVV10 relaxed to zero stress. Its lower part is held, and carries three split water molecules. That potential placed the water, and annealed the slab, and r²SCAN+rVV10 then chose among several forms. It carries a layer of SiC₄H₁₂N from SiMe₂(NMe₂)₂, held by Si–O bonds, in place of some of the face's H (SiMe₂(NMe₂)₂ + H* → SiC₄H₁₂N* + C₂H₇N), with 2 in the cell, or 1.8 per nm². Learned potentials proposed that packing, and it's full by our own criterion. For each sort of loss up to three molecules were tried, from the half that the potential finds better held (or the nearest pairs, for a disulfide), and the easiest is given. A weaker one may go sooner, and the last ones later. For this record DFT relaxed all but the 52 held atoms of the slab's 145 (Al₃₆Si₂C₈H₃₆N₂O₆₁), in a periodic cell of 10.36 by 10.70 Å at 90° (1.11 nm²) that is 30 Å high.", "dft": "Plane-wave PAW DFT, with a cutoff of 540 eV (around which the plane waves fade out), the Γ point alone, Gaussian smearing of 0.01 eV and a dipole correction. Each gas is one molecule in a box, at the same cutoff. Structures were converged on r²SCAN+rVV10's own forces, to 0.03 eV/Å unless a doubt says otherwise, by our optimiser, in which a learned potential only chooses the next point. Each energy is then a single point with a search for lower electronic states, magnetic ones included. The values in HSE06-D3(BJ), optB88-vdW, rev-vdW-DF2 and ωB97M-V are such single points on r²SCAN+rVV10's structures, and not those methods' own minima or saddles.", "search_for_poses": "The bound state is the lowest unreacted one that the searches for reactions met, so only places near the reacting sites were tried.", "search_for_reactions": "The sorts of reaction were chosen by rule, from the molecule's groups and the face's sites. Each was searched with the potential PET-MAD (PET-MAD-S 1.6, learned from r²SCAN without spin), with D3(BJ) added, from many docked starts at a few sites of each kind, by climbing from half-made bonds and by driving them. DFT followed the likeliest paths of the likeliest sorts, going by their tops and by how firmly their products are held. A product is its own path's, and a lower one may lie at another site. A saddle has a negative curvature in DFT, and was followed down on both sides. No barrier was searched for between the gas, the bound state and a path's own start. A lower path, or another reaction altogether, may exist.", "warnings": "The optimiser's points go through the program's interface for dynamics, which can warn of a trajectory's energy whenever the search jumps to an unrelated structure. A real change of electronic state at a given structure shows against its single point, and is then listed as a doubt.", "states": "All of these are r²SCAN+rVV10's, unless a key names another method. An atom's number is its place in the cell, and a bonded neighbour is any atom within about 1.3 times the sum of the covalent radii, which at a saddle can be a mere contact. Energies count from the surface before the step, with any arriving gas far away. An imaginary wavenumber is from DFT's curvature along a direction that the optimiser's model gave, so its size is a lower limit. A slab's gap and edges are those of the whole thin slab at its k-points, surface states and underside included, so they aren't the material's own. Where a molecule has no bound empty level, its LUMO is a state of its box. The dipole is the whole cell's, and is positive where its positive end is on top. Positions are those of the molecule and the atoms that hold it, with the vacuum along +z."}, "known_errors": ["This method's transition states missed our check against measurements: r²SCAN+rVV10 put 18 of 19, mostly of small molecules on silicon and metals, lower against the gas than experiments do, and was off by 0.38 eV on average (76% of their mean size, or 3.7 decades in a rate at 250 °C), and rev-vdW-DF2 by 0.30 eV (59%). A second check judged r²SCAN+rVV10's mean errors by pass marks that we fixed beforehand. Its measurements are mostly of small molecules, and its desorptions mostly of weakly bound ones, near 200 K. The 55 free-energy barriers to desorption from metals were 22% off, mostly too high, which passes, but is no better than guessing one value for all (rev-vdW-DF2 was 30% off, mostly too low, and misses). Without Au and Ag r²SCAN+rVV10's error is 32%, which would miss. The 31 on bare oxides and graphite were 18% off, which passes (rev-vdW-DF2 was 29% off, and misses). The 20 prefactors of desorption were 1.5 decades off, mostly too high, which only just passes, but is no better than guessing one value for all. The 16 free-energy barriers to a first reaction on metals were 26% off, mostly too low, which misses (rev-vdW-DF2 was 26% off, mostly too low, and misses). The 14 free-energy barriers to a layer's decomposition on metals were 51% off, mostly too high, which misses, and is no better than guessing one value for all (rev-vdW-DF2 was 50% off, and misses). The worst was four times too high, in a perfect layer that left its fragments no free site, and 3 more layers gave no value. The 10 chances that a precursor reacts at a collision were 4.2 decades off, too high in 8, which misses, and is no better than guessing one value for all (rev-vdW-DF2 was 4.0 decades off, too high in 8, and misses). About half of those references are our estimates from the dose that saturates a face, whereas the calculation is for its best site. The 12 chances that H₂ or CH₄ reacts at a collision with a metal were 1.6 decades off, too high in 12, which passes (rev-vdW-DF2 was 1.0 decades off, too high in 10, and passes). The 43 full layers' densities were 27% off, which misses. On metals the outcome was right for 42 of 43 molecules that react on heating, and 18 of 27 that leave whole, which misses. Another 5 of its slowest cases hadn't ended. No rate was checked for a precursor of Mo, Ru or Hf, on a native oxide, or for any precursor on a layer.", "Outside the rates, energies are electronic ones, extrapolated to no smearing, with no zero-point, thermal or entropy terms and no spin–orbit coupling. They hold for this slab and coverage, and the slab's size wasn't varied for this case.", "The layer is one small, perfect patch, and its neighbours' rearranging adds noise to every energy. A molecule beside a gap, a step or an earlier loss may go much sooner. One that has made further bonds to the face or to its neighbours, which this layer leaves out, may go much later.", "These are calculated steps on ideal slabs, and no forecast of whether or where a film grows, even where the methods agree. A rule that we built on such steps called 22 of 50 published cases of selective deposition rightly (44%), where always saying “no selectivity” gets 25.", "The Al₂O₃ slab isn't in its lowest form. The values here count from the slab as it was prepared, unless they say otherwise."], "doubts": ["This is one patch of 1.1 nm² of one glass, whose sites differ from each other and from other patches'.", "Some of these results are doubtful; see the notes after them."], "binding": {"value": {"quantity": "adsorption energy, which is negative where it binds. With its sign turned it's the barrier to desorption, if none lies in the way of adsorption", "eV": {"r²SCAN+rVV10": -0.11, "HSE06-D3(BJ)": -0.1, "optB88-vdW": -0.11, "rev-vdW-DF2": -0.07, "ωB97M-V": -0.15}, "agreement": "The slab's 5 methods with dispersion agree on the sign, and span 0.08 eV, or 73% of r²SCAN+rVV10's value."}, "held_by": "no bond or hydrogen bond, going by distances", "shortest_distances_Å": {"its H to the face's Al": 2.83}, "states": {"the surface alone": {"bonded_neighbours_Å": {"Al63": "O66 1.78, O48 1.82, O79 1.82, O77 1.85, O52 1.97"}, "bader_charges_e": {"Al63": 2.6}, "gap_eV": {"r²SCAN+rVV10": 3.35, "HSE06-D3(BJ)": 4.24}, "band_edges_from_the_vacuum_eV": {"r²SCAN+rVV10": {"highest_filled": -5.26, "lowest_empty": -1.91}, "HSE06-D3(BJ)": {"highest_filled": -5.93, "lowest_empty": -1.68}}, "dipole_e_Å": -0.12}, "the free molecule": {"bonded_neighbours_Å": {"H146": "H147 0.74", "H147": "H146 0.74"}, "bader_charges_e": {"H146": 0.0, "H147": 0.0}, "homo_lumo_gap_eV": {"r²SCAN+rVV10": 10.91, "HSE06-D3(BJ)": 11.49}}, "the bound molecule": {"bonded_neighbours_Å": {"Al63": "O66 1.78, O79 1.82, O48 1.82, O77 1.85, O52 1.97", "H146": "H147 0.75", "H147": "H146 0.75"}, "bader_charges_e": {"Al63": 2.6, "H146": -0.05, "H147": 0.04, "sum over the atoms from the gas": -0.01}, "gap_eV": {"r²SCAN+rVV10": 3.38, "HSE06-D3(BJ)": 4.26}, "dipole_e_Å": -0.12}}, "vibrations": {"method": "r²SCAN+rVV10, harmonic, with imaginary wavenumbers written as negative", "moving_atoms": "H2", "zero_point_energy_less_the_reactants_eV": 0.1, "wavenumbers_per_cm": [4285, 536, 393, 336, 292, 186]}, "positions_Å": "O48 -0.70 12.02 12.21; O52 2.24 12.12 13.31; Al63 0.32 11.91 13.72; O66 0.87 10.23 13.54; O77 -1.04 11.64 14.94; O79 0.24 13.62 14.32; H146 1.98 11.52 15.98; H147 1.51 11.93 16.38"}, "reactions": [{"sort": "the group's replacement by the co-reactant", "equation": "C₄H₁₂NOSi* + H₂ → C₄H₁₃NOSi + H*", "reacting_bonds": {"where_the_path's_search_began": "at an Al atom bonded to five O, for the first molecule that was tried", "bonds_to_form": ["H147–O108", "H146–Al73"], "bonds_to_break": ["H146–H147"], "bonds_free_to_break_or_stay": ["O108–Al73"]}, "outcome": "One saddle was found on the path.", "doubts": ["Some of these results are doubtful; see the notes after them."], "values": [{"quantity": "barrier, from the bound molecule to the highest saddle", "eV": {"r²SCAN+rVV10": 1.91, "HSE06-D3(BJ)": 1.83, "optB88-vdW": 1.96, "rev-vdW-DF2": 1.87, "ωB97M-V": 1.9}, "agreement": "The slab's 5 methods with dispersion span 0.13 eV, or 7% of r²SCAN+rVV10's value."}, {"quantity": "energy of the highest saddle, from the reactants apart", "eV": {"r²SCAN+rVV10": 1.8, "HSE06-D3(BJ)": 1.74, "optB88-vdW": 1.85, "rev-vdW-DF2": 1.8, "ωB97M-V": 1.75}, "agreement": "The slab's 5 methods with dispersion agree on the sign, and span 0.11 eV, or 6% of r²SCAN+rVV10's value."}, {"quantity": "reaction energy with all the products on the surface, from the reactants apart", "eV": {"r²SCAN+rVV10": 1.76, "HSE06-D3(BJ)": 1.68, "optB88-vdW": 1.84, "rev-vdW-DF2": 1.8, "ωB97M-V": 1.69}, "agreement": "The slab's 5 methods with dispersion agree on the sign, and span 0.16 eV, or 9% of r²SCAN+rVV10's value."}, {"quantity": "reaction energy with the by-product in the gas, from the reactants apart", "eV": {"r²SCAN+rVV10": 2.37, "HSE06-D3(BJ)": 2.31, "optB88-vdW": 2.53, "rev-vdW-DF2": 2.23, "ωB97M-V": 2.36}, "agreement": "The slab's 5 methods with dispersion agree on the sign, and span 0.30 eV, or 13% of r²SCAN+rVV10's value."}, {"quantity": "desorption energy of the by-product, which includes the surface's relaxation afterwards, with no barrier searched for", "eV": {"r²SCAN+rVV10": 0.61, "HSE06-D3(BJ)": 0.64, "optB88-vdW": 0.69, "rev-vdW-DF2": 0.43, "ωB97M-V": 0.67}, "agreement": "The slab's 5 methods with dispersion agree on the sign, and span 0.26 eV, or 43% of r²SCAN+rVV10's value."}], "states": [{"state": "the path's start", "is": "a minimum", "energy_eV": -0.11, "lengths_Å": {"H147–O108": 3.3, "H146–Al73": 4.11, "H146–H147": 0.75, "O108–Al73": 1.79}, "bonded_neighbours_Å": {"Al73": "O108 1.79, O76 1.88, O57 1.89, O82 1.90, O85 1.94", "O108": "Si110 1.61, Al73 1.79", "H146": "H147 0.75", "H147": "H146 0.75"}, "bader_charges_e": {"Al73": 2.6, "O108": -1.67, "H146": 0.04, "H147": -0.05, "sum over the atoms from the gas": -0.01}, "gap_eV": {"r²SCAN+rVV10": 3.4, "HSE06-D3(BJ)": 4.28}, "dipole_e_Å": -0.11}, {"state": "the saddle", "is": "a saddle", "energy_eV": 1.8, "lengths_Å": {"H147–O108": 0.99, "H146–Al73": 1.73, "H146–H147": 1.61, "O108–Al73": 2.08}, "angles_deg": {"H146–H147–O108": 127, "Al73–O108–H147": 79, "H147–H146–Al73": 79, "O108–Al73–H146": 75}, "imaginary_wavenumber_per_cm": 76, "bonded_neighbours_Å": {"Al73": "H146 1.73, O57 1.86, O76 1.92, O85 1.93, O82 1.98, O108 2.08", "O108": "H147 0.99, Si110 1.68, Al73 2.08", "H146": "Al73 1.73", "H147": "O108 0.99"}, "bader_charges_e": {"Al73": 2.57, "O108": -1.51, "H146": -0.72, "H147": 0.6}, "gap_eV": {"r²SCAN+rVV10": 3.61, "HSE06-D3(BJ)": 4.49}, "dipole_e_Å": 0.15}, {"state": "the path's end", "is": "a minimum", "energy_eV": 1.76, "lengths_Å": {"H147–O108": 0.97, "H146–Al73": 1.69, "H146–H147": 2.52, "O108–Al73": 2.05}, "bonded_neighbours_Å": {"Al73": "H146 1.69, O57 1.85, O85 1.91, O76 1.95, O82 1.99, O108 2.05", "O108": "H147 0.97, Si110 1.69, Al73 2.05", "H146": "Al73 1.69", "H147": "O108 0.97"}, "bader_charges_e": {"Al73": 2.57, "O108": -1.48, "H146": -0.77, "H147": 0.61}, "gap_eV": {"r²SCAN+rVV10": 3.81, "HSE06-D3(BJ)": 4.69}, "dipole_e_Å": 0.32}, {"state": "the surface after the step", "is": "a minimum", "lengths_Å": {"H146–Al73": 1.64}, "bonded_neighbours_Å": {"Al73": "H146 1.64, O76 1.88, O57 1.89, O82 1.91, O85 1.96", "H146": "Al73 1.64"}, "bader_charges_e": {"Al73": 2.54, "H146": -0.76}, "gap_eV": {"r²SCAN+rVV10": 3.31, "HSE06-D3(BJ)": 4.19}, "band_edges_from_the_vacuum_eV": {"r²SCAN+rVV10": {"highest_filled": -5.36, "lowest_empty": -2.05}, "HSE06-D3(BJ)": {"highest_filled": -6.03, "lowest_empty": -1.83}}, "dipole_e_Å": -0.22}, {"state": "the leaving gas", "is": "a molecule of SiC₄H₁₃NO", "lengths_Å": {"H147–O108": 0.96}, "bonded_neighbours_Å": {"O108": "H147 0.96, Si110 1.65", "H147": "O108 0.96"}, "bader_charges_e": {"O108": -1.43, "H147": 0.58}, "homo_lumo_gap_eV": {"r²SCAN+rVV10": 4.88, "HSE06-D3(BJ)": 5.26}}], "positions_Å": {"the saddle": "O57 2.74 8.56 12.98; Al73 2.93 8.46 14.82; O76 3.51 6.63 14.90; O82 1.03 8.05 15.18; O85 4.69 9.24 14.77; O108 3.12 8.59 16.89; Si110 2.25 8.00 18.21; C111 3.44 8.05 19.64; H112 2.97 7.68 20.56; H113 4.30 7.41 19.44; H114 3.81 9.06 19.82; C115 1.68 6.27 17.88; H116 1.46 5.75 18.81; H117 2.49 5.71 17.39; H118 0.81 6.23 17.23; C119 1.18 10.52 18.53; N120 0.90 9.08 18.45; C121 0.03 8.67 19.56; H122 1.74 10.86 17.65; H123 1.75 10.79 19.43; H124 0.25 11.09 18.54; H125 -0.17 7.60 19.50; H126 -0.93 9.19 19.50; H127 0.48 8.89 20.54; H146 2.52 10.09 15.20; H147 2.92 9.54 16.65", "the surface after the step": "O57 2.73 8.54 13.06; Al73 2.84 8.34 14.94; O76 3.50 6.57 14.88; O82 0.97 8.02 15.18; O85 3.95 9.95 14.91; H146 2.93 8.56 16.56"}, "notes_on_the_results": {"doubts": ["Its top has no imaginary vibration among the atoms that were moved, so it's very flat, or needs more of the face to move."]}}, {"sort": "the group's removal with the co-reactant", "equation": "C₄H₁₂NSi* + H₂ → C₄H₁₃NSi + H*", "reacting_bonds": {"where_the_path's_search_began": "with its hydrogen going to an O atom bonded to one Al and one Si, for the first molecule that was tried", "bonds_to_form": ["Si110–H146", "H147–O108"], "bonds_to_break": ["H146–H147", "Si110–O108"]}, "outcome": "One saddle was found on the path. The product has a lower form, which a learned potential found and DFT relaxed, and the way to it wasn't calculated.", "values": [{"quantity": "barrier, from the bound molecule to the highest saddle", "eV": {"r²SCAN+rVV10": 2.56, "HSE06-D3(BJ)": 2.52, "optB88-vdW": 2.63, "rev-vdW-DF2": 2.51, "ωB97M-V": 2.69}, "agreement": "The slab's 5 methods with dispersion span 0.18 eV, or 7% of r²SCAN+rVV10's value."}, {"quantity": "energy of the highest saddle, from the reactants apart", "eV": {"r²SCAN+rVV10": 2.46, "HSE06-D3(BJ)": 2.42, "optB88-vdW": 2.51, "rev-vdW-DF2": 2.44, "ωB97M-V": 2.54}, "agreement": "The slab's 5 methods with dispersion agree on the sign, and span 0.12 eV, or 5% of r²SCAN+rVV10's value."}, {"quantity": "reaction energy with all the products on the surface, from the reactants apart", "eV": {"r²SCAN+rVV10": 1.44, "HSE06-D3(BJ)": 1.34, "optB88-vdW": 1.44, "rev-vdW-DF2": 1.39, "ωB97M-V": 1.43}, "agreement": "The slab's 5 methods with dispersion agree on the sign, and span 0.10 eV, or 7% of r²SCAN+rVV10's value."}, {"quantity": "reaction energy with the by-product in the gas, from the reactants apart", "eV": {"r²SCAN+rVV10": 2.18, "HSE06-D3(BJ)": 2.15, "optB88-vdW": 2.34, "rev-vdW-DF2": 2.07, "ωB97M-V": 2.21}, "agreement": "The slab's 5 methods with dispersion agree on the sign, and span 0.27 eV, or 12% of r²SCAN+rVV10's value."}, {"quantity": "the same, with the product in its settled form", "eV": {"r²SCAN+rVV10": 2.03, "HSE06-D3(BJ)": 1.98, "optB88-vdW": 2.17, "rev-vdW-DF2": 1.89, "ωB97M-V": 2.03}, "agreement": "The slab's 5 methods with dispersion agree on the sign, and span 0.28 eV, or 14% of r²SCAN+rVV10's value."}, {"quantity": "desorption energy of the by-product, which includes the surface's relaxation afterwards, with no barrier searched for", "eV": {"r²SCAN+rVV10": 0.74, "HSE06-D3(BJ)": 0.81, "optB88-vdW": 0.9, "rev-vdW-DF2": 0.67, "ωB97M-V": 0.78}, "agreement": "The slab's 5 methods with dispersion agree on the sign, and span 0.23 eV, or 31% of r²SCAN+rVV10's value."}], "states": [{"state": "the saddle", "is": "a saddle", "energy_eV": 2.46, "lengths_Å": {"Si110–H146": 1.76, "H147–O108": 1.08, "H146–H147": 1.19, "Si110–O108": 1.8}, "angles_deg": {"H147–H146–Si110": 76, "O108–Si110–H146": 72, "H146–H147–O108": 135, "Si110–O108–H147": 76}, "imaginary_wavenumber_per_cm": 691, "bonded_neighbours_Å": {"O108": "H147 1.08, Si110 1.80, Al73 1.85", "Si110": "H146 1.76, H147 1.87, N120 1.78, O108 1.80, C111 1.88, C115 1.91", "H146": "Si110 1.76", "H147": "O108 1.08, Si110 1.87"}, "bader_charges_e": {"O108": -1.53, "Si110": 3.04, "H146": -0.61, "H147": 0.51}, "gap_eV": {"r²SCAN+rVV10": 3.11, "HSE06-D3(BJ)": 3.98}, "dipole_e_Å": -0.42}, {"state": "the path's end", "is": "a minimum", "energy_eV": 1.44, "lengths_Å": {"Si110–H146": 1.52, "H147–O108": 0.96, "H146–H147": 2.2, "Si110–O108": 3.27}, "bonded_neighbours_Å": {"O108": "H147 0.96, Al73 1.80", "Si110": "H146 1.52, N120 1.72, C111 1.86, C115 1.86", "H146": "Si110 1.52", "H147": "O108 0.96"}, "bader_charges_e": {"O108": -1.39, "Si110": 2.97, "H146": -0.73, "H147": 0.55}, "gap_eV": {"r²SCAN+rVV10": 3.2, "HSE06-D3(BJ)": 4.07}, "dipole_e_Å": -0.13}, {"state": "the surface after the step", "is": "a minimum", "lengths_Å": {"H147–O108": 0.96}, "bonded_neighbours_Å": {"O108": "H147 0.96, Al73 1.79", "H147": "O108 0.96"}, "bader_charges_e": {"O108": -1.39, "H147": 0.55}, "gap_eV": {"r²SCAN+rVV10": 3.26, "HSE06-D3(BJ)": 4.15}, "band_edges_from_the_vacuum_eV": {"r²SCAN+rVV10": {"highest_filled": -5.33, "lowest_empty": -2.07}, "HSE06-D3(BJ)": {"highest_filled": -6.01, "lowest_empty": -1.86}}, "dipole_e_Å": -0.21}, {"state": "the settled product", "bonded_neighbours_Å": {"O108": "H147 0.96, Al73 1.79", "H147": "O108 0.96"}, "bader_charges_e": {"O108": -1.41, "H147": 0.56}, "gap_eV": {"r²SCAN+rVV10": 3.31, "HSE06-D3(BJ)": 4.22}, "dipole_e_Å": -0.15}]}], "rates": {"about": "Rates are by transition-state theory, from each named method's energies on r²SCAN+rVV10's structures, with a value for each temperature. The spread is the range of the methods' logarithms. rev-vdW-DF2 and optB88-vdW are close kin, so their agreement shows little. Gases are ideal, with their translation, rigid rotation, symmetry number and spin. Calculated vibrations are r²SCAN+rVV10's harmonic ones, of the whole molecule and of the surface's light atoms that it engages. A small imaginary one counts as real, and any under 50 cm⁻¹ is raised to that. Estimated vibrations come from a rule of ours, which turns a gas's rigid motions into soft vibrations and is fitted to calculated ones, so their prefactors are only typical ones. On 919 calculated states, most of them outside that fit, it misses the free energy's thermal part by 12% on average (about 13-fold in a rate at 280 °C), and by far more with bulky ligands, so it's shifted to match a like calculated state where there is one. Every site is taken to cover 0.2 nm², to match the calculated one, to ignore its neighbours and to trap each molecule that strikes it while it's empty. Desorption follows from that by detailed balance. “At once” marks a constant over kT/h, about 10¹³ s⁻¹, where this theory fails and no spread is given. A reaction's rate is how fast an unreacted site is converted for good, if that were its only reaction. A layer's group that leaves as a molecule counts as lost only once it's in the gas. The rate includes the wait for a molecule, so it can't exceed the collisions, and methods that all reach that limit may still differ on the barrier. Tunnelling, other conformers and a weakly bound molecule's free gliding are left out, so the spread isn't the whole error. These are single steps on an ideal face, and not rates of growth. An estimate of a top's vibrations is raised by 0.15 eV at 500 K, which is the median excess of the calculated ones in like losses. Where a top has no imaginary vibration, its softest one is taken as the reaction's.", "celsius": [150, 250, 350, 450], "gas_pressure_Pa": 10, "log10_collisions_with_a_site_per_second": [5.3, 5.2, 5.2, 5.1], "the_whole_molecule": {"vibrations": "calculated", "entropy_of_adsorption_J_per_mol_K_at_250_C_and_1_bar": -99, "desorption": {"log10_rate_constant_per_second": {"r²SCAN+rVV10": ["at once", "at once", "at once", "at once"], "rev-vdW-DF2": ["at once", "at once", "at once", "at once"], "optB88-vdW": ["at once", "at once", "at once", "at once"], "HSE06-D3(BJ)": ["at once", "at once", "at once", "at once"], "ωB97M-V": ["at once", "at once", "at once", "at once"]}}, "log10_share_of_sites_taken_if_it_did_not_react": {"r²SCAN+rVV10": [-8.8, -8.9, -8.9, -9.0], "rev-vdW-DF2": [-9.3, -9.2, -9.2, -9.2], "optB88-vdW": [-8.8, -8.8, -8.9, -8.9], "HSE06-D3(BJ)": [-8.9, -9.0, -9.0, -9.0], "ωB97M-V": [-8.4, -8.5, -8.6, -8.7], "spread": [0.9, 0.7, 0.6, 0.5]}}, "reactions": [{"equation": "C₄H₁₂NOSi* + H₂ → C₄H₁₃NOSi + H*", "vibrations": "calculated", "over_its_transition_state_from_the_bound_molecule": {"log10_prefactor_per_second_at_250_C": 11.5, "arrhenius_activation_energy_eV_at_250_C": {"r²SCAN+rVV10": 1.95, "rev-vdW-DF2": 1.91, "optB88-vdW": 1.99, "HSE06-D3(BJ)": 1.87, "ωB97M-V": 1.93}, "log10_rate_constant_per_second": {"r²SCAN+rVV10": [-11.7, -7.2, -4.2, -2.1], "rev-vdW-DF2": [-11.2, -6.8, -3.9, -1.8], "optB88-vdW": [-12.2, -7.7, -4.6, -2.4], "HSE06-D3(BJ)": [-10.7, -6.5, -3.6, -1.5], "ωB97M-V": [-11.5, -7.1, -4.1, -2.0], "spread": [1.5, 1.2, 1.0, 0.9]}}, "log10_reverse_rate_constant_per_second": {"r²SCAN+rVV10": [12.4, 12.4, 12.4, 12.4], "rev-vdW-DF2": [12.9, 12.8, 12.8, 12.7], "optB88-vdW": [12.8, 12.8, 12.7, 12.7], "HSE06-D3(BJ)": [12.2, 12.3, 12.3, 12.3], "ωB97M-V": [12.1, 12.2, 12.2, 12.3], "spread": [0.8, 0.6, 0.6, 0.4]}, "desorption_of_its_by_product": {"log10_rate_constant_per_second": {"r²SCAN+rVV10": ["at once", "at once", "at once", "at once"], "rev-vdW-DF2": ["at once", "at once", "at once", "at once"], "optB88-vdW": [12.1, "at once", "at once", "at once"], "HSE06-D3(BJ)": [12.7, "at once", "at once", "at once"], "ωB97M-V": [12.3, "at once", "at once", "at once"]}}, "log10_chance_that_a_colliding_molecule_reacts_before_it_leaves": {"r²SCAN+rVV10": [-25.8, -21.3, -18.3, -16.2], "rev-vdW-DF2": [-25.7, -21.3, -18.3, -16.1], "optB88-vdW": [-27.1, -21.8, -18.7, -16.4], "HSE06-D3(BJ)": [-25.0, -20.7, -17.8, -15.7], "ωB97M-V": [-25.4, -20.8, -17.9, -15.8], "spread": [2.1, 1.1, 0.9, 0.7]}, "log10_rate_per_site_per_second_if_it_were_the_only_reaction": {"r²SCAN+rVV10": [-20.6, -16.1, -13.2, -11.0], "rev-vdW-DF2": [-20.4, -16.1, -13.1, -11.0], "optB88-vdW": [-21.8, -16.6, -13.5, -11.3], "HSE06-D3(BJ)": [-19.8, -15.5, -12.6, -10.5], "ωB97M-V": [-20.1, -15.6, -12.7, -10.7], "spread": [2.0, 1.1, 0.9, 0.8]}}, {"equation": "C₄H₁₂NSi* + H₂ → C₄H₁₃NSi + H*", "vibrations": "calculated and estimated", "over_its_transition_state_from_the_bound_molecule": {"log10_prefactor_per_second_at_250_C": 11.6, "log10_rate_constant_per_second": {"r²SCAN+rVV10": [-18.4, -12.7, -8.8, -6.0], "rev-vdW-DF2": [-17.8, -12.2, -8.4, -5.6], "optB88-vdW": [-19.2, -13.3, -9.3, -6.4], "HSE06-D3(BJ)": [-17.9, -12.3, -8.4, -5.6], "ωB97M-V": [-19.9, -13.9, -9.8, -6.8], "spread": [2.1, 1.7, 1.4, 1.2]}}, "log10_rate_per_site_per_second_if_it_were_the_only_reaction": {"r²SCAN+rVV10": [-27.3, -21.6, -17.7, -14.9], "rev-vdW-DF2": [-27.1, -21.4, -17.6, -14.8], "optB88-vdW": [-27.9, -22.2, -18.2, -15.3], "HSE06-D3(BJ)": [-26.8, -21.2, -17.4, -14.6], "ωB97M-V": [-28.3, -22.4, -18.4, -15.5], "spread": [1.5, 1.2, 1.0, 0.9]}}]}, "notes_on_the_results": {"doubts": ["The layer is crowded, in that its weakest molecule gains 0.3 eV less than a lone one in r²SCAN+rVV10. Any one molecule's loss can relieve that, so a fast loss may only thin the layer."]}, "run_times": ["r²SCAN+rVV10 relaxation, with the learned potential PET-MAD choosing the steps, 10 runs (127 to 147 atoms): 55 to 147 s each on 16 vCPUs (AMD EPYC).", "r²SCAN+rVV10 single point, with a search for lower electronic states, 16 runs (127 to 147 atoms): 48 to 106 s each on 16 vCPUs (AMD EPYC).", "r²SCAN+rVV10 relaxation of a molecule in the DFT code, with the learned potential PET-MAD choosing the steps, 3 runs (2 to 20 atoms): 13 to 78 s each on 8 vCPUs (AMD EPYC).", "r²SCAN+rVV10 single point of a molecule in the DFT code, with a search for lower electronic states, 3 runs (2 to 20 atoms): 18 to 69 s each on 8 vCPUs (AMD EPYC).", "search for the step's paths with the learned potential PET-MAD and D3(BJ), 2 runs (147 atoms): 1,646 to 7,349 s each on 32 vCPUs (AMD EPYC, Intel Xeon).", "r²SCAN+rVV10 search for saddles and their ends in the DFT code, with the learned potential PET-MAD choosing the steps, 2 runs (147 atoms): 608 to 884 s each on 16 vCPUs (AMD EPYC).", "anneals by molecular dynamics, and relaxations with a learned potential, and not DFT, 2 runs (127 to 128 atoms): 20 to 40 s each on one shared H100.", "rev-vdW-DF2 single point of a molecule in the DFT code, with a search for lower electronic states, 3 runs (2 to 20 atoms): 10 to 31 s each on 8 vCPUs (AMD EPYC).", "optB88-vdW single point of a molecule in the DFT code, with a search for lower electronic states, 3 runs (2 to 20 atoms): 10 to 33 s each on 8 vCPUs (AMD EPYC).", "HSE06-D3(BJ) single point of a molecule in the DFT code, with a search for lower electronic states, 2 runs (2 to 19 atoms): 9 to 40 s each on 8 vCPUs (AMD EPYC).", "ωB97M-V single point of a molecule in the DFT code, with a search for lower electronic states, 2 runs (2 to 19 atoms): 25 to 94 s each on 8 vCPUs (AMD EPYC).", "HSE06-D3(BJ) single point of a molecule in the DFT code, with a search for lower electronic states (20 atoms): 14 s on one H200.", "ωB97M-V single point of a molecule in the DFT code, with a search for lower electronic states (20 atoms): 20 s on one H200.", "rev-vdW-DF2 single point, with a search for lower electronic states, 2 runs (128 to 145 atoms): 36 to 78 s each on 16 vCPUs (AMD EPYC).", "optB88-vdW single point, with a search for lower electronic states, 2 runs (128 to 145 atoms): 45 to 68 s each on 16 vCPUs (AMD EPYC, Intel Xeon).", "HSE06-D3(BJ) single point, with a search for lower electronic states, 2 runs (128 to 145 atoms): 13 to 16 s each on one H200.", "ωB97M-V single point, with a search for lower electronic states, 2 runs (128 to 145 atoms): 24 to 27 s each on one H200.", "rev-vdW-DF2 single points on 4 structures in the DFT code, with a search for lower electronic states, 2 runs (147 atoms): 167 to 227 s each on 16 vCPUs (AMD EPYC).", "optB88-vdW single points on 4 structures in the DFT code, with a search for lower electronic states, 2 runs (147 atoms): 190 to 227 s each on 16 vCPUs (AMD EPYC).", "HSE06-D3(BJ) single points on 4 structures in the DFT code, with a search for lower electronic states, 2 runs (147 atoms): 51 to 56 s each on one H200.", "ωB97M-V single points on 4 structures in the DFT code, with a search for lower electronic states, 2 runs (147 atoms): 102 to 108 s each on one H200.", "r²SCAN+rVV10 force constants by finite differences in the DFT code, 12 runs (127 to 147 atoms): 72 to 854 s each on 16 vCPUs (AMD EPYC).", "r²SCAN+rVV10 force constants by finite differences in the DFT code, 2 runs (2 to 20 atoms): 25 to 832 s each on 8 vCPUs (AMD EPYC)."]}